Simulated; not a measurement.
{"film": "amorphous Ga–Zn oxide (Ga:Zn = 2:1)", "defect": "one added H", "method": "Plane-wave PAW DFT in VASP 6.6.1, with the potentials In_d, Ga_d_GW, Zn, O and H, at 450 eV, in a periodic amorphous cell of about 72 metal atoms, made self-consistent at the one k-point (¼, ¼, ¼). Each run begins with a rough one in PBEsol, which in a charged cell gives a BRMIX warning, as it starts from neutral atoms. Every run is a single point at a structure that r²SCAN relaxed in our DFT code, in a cell that a learned potential had quenched. A defect's structure is a minimum from a search about one site. It needn't be the lowest there, nor its charge the stable one. The cell has one defect for about 100 O, and a uniform background cancels any charge. Its O are matched to the perfect film's by the least movement, which also names any vacant site, and a distance from the defect is from the nearest of that site and its H. r²SCAN and LAK are meta-GGAs, and HSE06 is a screened hybrid. A quadrupole coupling, as NMR sees it, is C_Q = eQV_zz/h, where V_zz is the largest principal value in size of the electric field gradient at the nucleus, with the atoms at rest and no spin. η is that tensor's asymmetry, from 0 to 1, and near 1 the sign of C_Q means little. Q is 2.85783 for ²H, −25.58 for ¹⁷O, 772 for ¹¹⁵In, 107 for ⁷¹Ga and 122 for ⁶⁷Zn, in mb (Pyykkö, Mol. Phys. 116, 1328, 2018), the last good to 8%. The cores are frozen, so their polarisation is left out. The atoms described are any H, any hydroxyl's O, the nearest metal to any H on metal and, where electrons are trapped, the nearby metal or pair of metals whose spheres gain most s electrons in r²SCAN. Beside an H, those must also match the metals that hold the electrons in our DFT code. If that leaves no O or no metal, the most changed one is added, which is that within 4 Å whose 1s level the defect moves most, up or down. In, Ga and Zn count as bonded to O within 2.65, 2.35 and 2.5 Å, and to H within 2.45, 2.2 and 2.25, and H to O within 1.3.", "film's_making": "The film is modelled by 8 cubic, periodic and stoichiometric cells of 168 atoms, with no surface and no hydrogen of their own. A learned potential cooled each from a melt, at 10 K/ps from 1,900 to 700 K, at no pressure. r²SCAN relaxed the cells to zero pressure, though a cube keeps a shear stress of about 1 GPa, and aged them: it put a vacancy (neutral, and +2) or a proton at each O, or a hydride beside each metal atom, relaxed, undid that and relaxed again, and kept any form that was over 0.04 eV lower with no O–O or metal–metal bond. A wider search can still find lower ones. A sputtered or ALD film isn't made so, and its structure may differ.", "known_errors": "Against PySCF's r²SCAN with all electrons in 11 small molecules, the gradients at In, Ga and Zn were on average 10 to 12% too small with the usual potentials, and 2 to 4% with semicore ones, which free the next s and p shells. With either they were about 4% too small at O, and 3% too large at H. In four cells of amorphous InGaZnO₄, semicore potentials raised In's by 10%, Ga's by 9% and Zn's by 4%. No value here is corrected for that. In five defects' cells with the usual potentials, a cutoff of 600 eV or four k-points moved an element's in r²SCAN by under 1% on average. No larger cell was tried, and no second code has repeated a film.", "lab_check": "Against seven measured couplings of Zn, Ga and O in crystalline oxides and hydroxides, r²SCAN's median miss was 20%, which misses our bar of 15%, LAK's 20% and HSE06's 18%. r²SCAN's were 20 to 26% too small at three Ga, 43% at the one Zn, and up to 17% too large at three O. With semicore potentials, which we tried afterwards, its median miss was 18%. We found none at In or H, or in a film.", "series": "Quadrupole couplings: added H atoms in amorphous Ga–Zn oxide (Ga:Zn = 2:1)", "cell": {"name": "cell 4, site 160", "atoms_with_no_defect": "Ga48 Zn24 O96", "side_Å": 12.8, "film's_density_g/cm³": 5.08}, "charge": "−1", "hydrogen_is": "a hydroxyl", "atoms_within_4_Å_of_the_defect_or_described_below,_by_their_numbers_in_this_cell,_xyz_in_Å": "H 168: 0.00 0.00 0.00; O 127: 0.25 0.49 0.84; O 160: -0.29 -1.00 -1.29; Ga 38: 0.64 -2.38 -0.47; Zn 71: -1.37 1.44 1.54; Ga 0: 1.30 -0.70 2.06; O 97: 0.54 -2.22 1.39; Ga 5: -0.03 0.20 -2.71; Ga 15: 1.69 2.14 0.72; O 142: -0.65 1.85 -2.08; O 115: 2.74 1.25 -0.51; O 101: -2.27 -2.25 0.31; O 113: -2.72 1.72 0.19; Zn 52: -2.29 -1.69 -1.54; Ga 23: -2.42 1.62 -1.62; O 110: 2.39 -2.13 -0.98; O 116: 0.60 3.42 -0.05; O 73: 3.10 -0.85 1.66; O 105: -2.45 0.19 2.68; O 123: 0.71 0.22 3.59; O 158: 1.76 0.26 -3.26; O 122: -3.07 -0.02 -2.20; Ga 41: -2.99 -1.52 1.80; Ga 20: 2.82 1.52 -2.32; Zn 58: 1.33 2.19 3.08", "about_this_form": ["Its H is bonded as at charge +1, and metals nearby trap the two further electrons. Except in Ga-rich films with no In, such forms nearly always lie over their site's form at +1 in HSE06, even with the Fermi level at the conduction edge."], "nuclei": [{"nucleus": "²H of atom 168", "is": "a hydroxyl's H", "neighbours_(and_how_many_O_each_metal_has)": "nearest O at 1.008 and 1.65 Å; its O has Ga at 2.00 Å (4 O), Zn at 2.01 Å (4 O), Ga at 2.19 Å (3 O)", "C_Q_MHz": {"r²SCAN": 0.176, "LAK": 0.174, "HSE06": 0.176}, "η": {"r²SCAN": 0.09, "LAK": 0.1, "HSE06": 0.09}}, {"nucleus": "¹⁷O of atom 127", "is": "a hydroxyl's O", "neighbours_(and_how_many_O_each_metal_has)": "Ga at 2.00 Å (4 O), Zn at 2.01 Å (4 O), Ga at 2.19 Å (3 O); H at 1.008 Å", "from_the_defect_Å": 1.01, "in_the_perfect_film": "Ga at 1.80 Å (4 O), Ga at 1.86 Å (4 O), Zn at 1.93 Å (4 O)", "moved_from_there_Å": 0.4, "in_the_perfect_film_in_r²SCAN": {"C_Q_MHz": 5.24, "η": 0.4}, "C_Q_MHz": {"r²SCAN": 4.02, "LAK": 4.05, "HSE06": 4.11}, "η": {"r²SCAN": 0.88, "LAK": 0.99, "HSE06": 0.88}}, {"nucleus": "⁷¹Ga of atom 15", "is": "a metal with a share of the trapped electrons", "neighbours": "O at 1.85, 1.85 and 2.19 Å; nearest metal Zn at 2.39 Å", "from_the_defect_Å": 2.82, "in_the_perfect_film": "O at 1.80, 1.81, 1.82 and 1.91 Å; nearest metal Ga at 2.96 Å", "moved_from_there_Å": 1.37, "s_electrons_gained_in_r²SCAN": 0.16, "in_the_perfect_film_in_r²SCAN": {"C_Q_MHz": 17.2, "η": 0.65}, "C_Q_MHz": {"r²SCAN": 43.1, "LAK": 44.3, "HSE06": 44.7}, "η": {"r²SCAN": 0.55, "LAK": 0.58, "HSE06": 0.56}}, {"nucleus": "⁶⁷Zn of atom 58", "is": "a metal with a share of the trapped electrons", "neighbours": "O at 1.94, 2.12 and 2.13 Å; nearest metal Ga at 2.39 Å", "from_the_defect_Å": 4.01, "in_the_perfect_film": "O at 1.96, 1.99, 2.00 and 2.16 Å; nearest metal Zn at 2.77 Å", "moved_from_there_Å": 1.29, "s_electrons_gained_in_r²SCAN": 0.11, "in_the_perfect_film_in_r²SCAN": {"C_Q_MHz": 17.2, "η": 0.95}, "C_Q_MHz": {"r²SCAN": -22.1, "LAK": -22.7, "HSE06": -23.2}, "η": {"r²SCAN": 0.95, "LAK": 0.96, "HSE06": 0.93}}], "other_atoms_within_4_Å": {"columns": "the atom (and its neighbours), its distance from the defect in Å, C_Q in MHz in the perfect film in r²SCAN, the same here in r²SCAN, LAK and HSE06, and η here in r²SCAN", "rows": ["O 160 (Ga2Zn) 1.65 5.01 -4.24 -3.95 -4.46 0.44", "Ga 38 (4 O) 2.51 11.2 -9.5 -9.4 -9.9 0.62", "Zn 71 (4 O) 2.52 -14.6 -13.3 -13.5 -13.8 0.30", "Ga 0 (4 O) 2.53 18.1 26.4 26.8 27.1 0.30", "O 97 (Ga3) 2.68 6.18 5.90 5.51 6.12 0.24", "Ga 5 (4 O) 2.71 -23.5 -13.8 -13.7 -14.5 0.39", "O 142 (Ga3) 2.86 4.88 5.67 5.29 5.89 0.28", "O 115 (Ga2Zn) 3.06 6.06 5.34 4.94 5.51 0.55", "O 101 (GaZn2) 3.21 5.20 5.29 4.98 5.44 0.66", "O 113 (Ga2Zn) 3.22 5.55 5.44 5.09 5.64 0.10", "Zn 52 (4 O) 3.24 17.1 23.0 23.5 23.5 0.30", "Ga 23 (4 O) 3.33 9.9 -7.5 -7.4 -7.8 0.52", "O 110 (Ga2Zn) 3.35 5.22 5.30 4.97 5.48 0.75", "O 116 (Ga2Zn) 3.47 5.11 4.50 4.23 4.66 0.41", "O 73 (Ga3Zn, was Ga2Zn) 3.62 4.50 3.86 3.70 3.98 0.92", "O 105 (Ga2Zn2) 3.64 2.66 2.66 2.63 2.67 0.47", "O 123 (GaZn3) 3.67 2.46 2.34 2.31 2.36 0.89", "O 158 (Ga3) 3.72 5.99 6.16 5.73 6.37 0.29", "O 122 (Ga2Zn) 3.78 6.25 6.49 6.16 6.65 0.24", "Ga 41 (5 O) 3.81 -19.4 17.9 18.2 -18.7 0.99", "Ga 20 (4 O) 3.95 -12.2 11.7 11.7 12.2 0.32"]}, "run_times": ["r²SCAN ground state, with core levels and field gradients, in VASP, 2 runs (168 to 169 atoms): 565 to 762 s each on 16 vCPUs (AMD EPYC, Intel Xeon).", "LAK ground state, with core levels and field gradients, in VASP (169 atoms): 584 s on 16 vCPUs (Intel Xeon).", "HSE06 ground state, with core levels and field gradients, in VASP (169 atoms): 4,073 s on 16 vCPUs (Intel Xeon)."]}